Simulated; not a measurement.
{"material": "Fe(110) on Mo-ended Mo₂B(001) (CuAl₂ structure)", "family": "metal films on borides", "design": {"metal": "Fe(110)", "substrate": "Mo2B(001):Mo"}, "interface": "Fe(110) on Mo-ended Mo₂B(001) (CuAl₂ structure)", "metal_structure": "bcc", "model": "A clean film on a clean face, at 0 K. It is strained to a common cell with at least six of its atoms to a layer, and never to a smaller one or a multiple of that, even where the two lattices match, so it usually meets the face at many different sites. The work of adhesion is the work to part them, or twice the metal's surface energy if that is less. The contact angle follows from it by the Young–Dupré equation.", "method": "r²SCAN+rVV10 with PAW at 450 eV, in the DFT code. The learned potential PET-MAD searched for the face's reconstruction and the film's placing, and DFT relaxed the lowest that it found, with the ceramic's lower half held and the film's outer layers rigid. There is no dipole correction. Each material's crystal and surface energy, and an insulator's band edges, were calculated once beforehand, and aren't among this design's timed runs.", "check_against_measurements": {"summary": "The work of adhesion was compared with published wetting, mostly read at second hand (Samsonov 1973, Passerone 2006 and 2007, and others). Nearly all is of liquid drops, whose works were divided by 0.78, the median ratio of the liquids' measured tensions to the calculated surface energies. On 18 pairs, changes were 1.21 J/m² off, against 1.36 for predicting none. All 18 were calculated to wet fully, though 13 were measured at over 90°, perhaps on oxidised faces. Each value is then twice the metal's surface energy, whatever the substrate. With one disputed pair, Cu on TiB₂, the method is no better than predicting no change. The height is unchecked. Those pairs are all on TiB₂, ZrB₂ and HfB₂, so the other borides are unchecked, as are films of Sb, Bi and compounds.", "properties": {"work of adhesion": {"bar": "missed, with an error in a change of 1.21 J/m² where at most 0.45 was allowed, and 55% of signs right where 80% were needed", "least_change_taken_as_resolved": "1.3 J/m²"}}}, "warnings": ["This face's ending names its highest atoms, or an ionic crystal's highest cation, which needn't make up its whole outer plane.", "PET-MAD has no spin and distorts iron films, so this placing is little better than random. A defect left in the film can lower the work by about 0.25 J/m².", "The pair was screened for reactions by a potential with no spin, which can miss this metal's."], "work_of_adhesion_J_per_m2": 5.18, "work_to_part_J_per_m2": 5.18, "work_to_part_before_sides_relax_J_per_m2": 5.43, "work_to_part_by_PET_MAD_J_per_m2": 5.41, "given_back_as_sides_relax_J_per_m2": {"film": 0.1, "ceramic": 0.15}, "contact_angle_degrees": 35, "metal_surface_energy_J_per_m2": 2.84, "ceramic_surface_energy_mean_of_both_faces_J_per_m2": 3.36, "first_layer_above_highest_ceramic_atom_angstrom": 2.17, "first_layer_to_nearest_ceramic_atom": {"Fe–Mo": {"least_angstrom": 2.42, "mean_angstrom": 2.52, "film_atoms": 16, "film_atoms_near_the_least": 16, "near_means_within_angstrom": 0.35}, "Fe–B": {"least_angstrom": 3.31, "mean_angstrom": 3.72, "film_atoms": 16, "film_atoms_near_the_least": 4, "near_means_within_angstrom": 0.35}}, "in_the_top_angstrom_of_a_cell_of_the_bare_face": "4 Mo and 1 B", "area_angstrom2": 91.7, "film_principal_strains": [0.0274, -0.0314], "angle_as_laid_between_film_shortest_in_plane_bond_and_face_shortest_repeat_degrees": 33.7, "k_mesh": [5, 2, 1], "crystals": ["Mo₂B is indexed in I4/mcm, with a = 5.530 Å, c = 4.740 Å, as DFT relaxed it. It started from the Crystallography Open Database's entry 1511240, which PET-MAD relaxed first."], "structure_relaxed_by_PET_MAD": {"cell_angstrom": [[5.53, 0.0, 0.0], [0.0, 16.59, 0.0], [0.0, 0.0, 26.586]], "elements": ["Mo", "Mo", "Mo", "Mo", "Mo", "Mo", "Mo", "Mo", "Mo", "Mo", "Mo", "Mo", "B", "B", "B", "B", "B", "B", "Mo", "Mo", "Mo", "Mo", "Mo", "Mo", "Mo", "Mo", "Mo", "Mo", "Mo", "Mo", "B", "B", "B", "B", "B", "B", "Mo", "Mo", "Mo", "Mo", "Mo", "Mo", "Mo", "Mo", "Mo", "Mo", "Mo", "Mo", "B", "B", "B", "B", "B", "B", "Mo", "Mo", "Mo", "Mo", "Mo", "Mo", "Mo", "Mo", "Mo", "Mo", "Mo", "Mo", "B", "B", "B", "B", "B", "B", "Fe", "Fe", "Fe", "Fe", "Fe", "Fe", "Fe", "Fe", "Fe", "Fe", "Fe", "Fe", "Fe", "Fe", "Fe", "Fe", "Fe", "Fe", "Fe", "Fe", "Fe", "Fe", "Fe", "Fe", "Fe", "Fe", "Fe", "Fe", "Fe", "Fe", "Fe", "Fe", "Fe", "Fe", "Fe", "Fe", "Fe", "Fe", "Fe", "Fe", "Fe", "Fe", "Fe", "Fe", "Fe", "Fe", "Fe", "Fe", "Fe", "Fe", "Fe", "Fe", "Fe", "Fe", "Fe", "Fe", "Fe", "Fe", "Fe", "Fe", "Fe", "Fe", "Fe", "Fe"], "positions_angstrom": [[3.798, 15.612, 13.286], [3.617, 4.602, 13.346], [3.842, 10.054, 13.347], [1.077, 14.821, 13.339], [0.834, 3.702, 13.344], [1.053, 9.265, 13.349], [1.936, 11.998, 13.349], [1.712, 0.971, 13.349], [1.69, 6.526, 13.339], [4.677, 12.9, 13.348], [4.453, 1.763, 13.346], [4.498, 7.317, 13.286], [2.826, 13.801, 12.134], [2.699, 2.79, 12.168], [2.762, 8.298, 12.12], [5.536, 0.002, 12.119], [5.471, 5.507, 12.136], [5.597, 11.086, 12.176], [0.977, 12.889, 10.958], [0.9, 1.844, 10.954], [0.912, 7.363, 10.94], [3.747, 11.985, 10.955], [3.674, 0.939, 10.948], [3.656, 6.449, 10.936], [4.641, 14.746, 10.937], [4.551, 3.693, 10.955], [4.624, 9.238, 10.948], [1.854, 15.655, 10.941], [1.788, 4.593, 10.957], [1.864, 10.139, 10.954], [2.788, 13.821, 9.76], [2.745, 2.766, 9.747], [2.768, 8.3, 9.76], [0.001, 0.003, 9.755], [-0.02, 5.527, 9.754], [0.022, 11.061, 9.739], [3.703, 15.653, 8.545], [3.703, 4.593, 8.545], [3.703, 10.123, 8.545], [0.938, 14.763, 8.545], [0.938, 3.702, 8.545], [0.938, 9.233, 8.545], [1.828, 11.998, 8.545], [1.828, 0.938, 8.545], [1.828, 6.468, 8.545], [4.593, 12.888, 8.545], [4.593, 1.828, 8.545], [4.593, 7.358, 8.545], [0.0, 16.59, 7.391], [0.0, 5.53, 7.391], [0.0, 11.06, 7.391], [2.765, 13.825, 7.383], [2.765, 2.765, 7.383], [2.765, 8.295, 7.383], [0.929, 12.898, 6.202], [0.929, 1.838, 6.202], [0.929, 7.368, 6.202], [3.692, 11.989, 6.202], [3.692, 0.929, 6.202], [3.692, 6.459, 6.202], [4.601, 14.752, 6.202], [4.601, 3.692, 6.202], [4.601, 9.222, 6.202], [1.838, 15.661, 6.202], [1.838, 4.601, 6.202], [1.838, 10.131, 6.202], [2.765, 13.825, 5.5], [2.765, 2.765, 5.5], [2.765, 8.295, 5.5], [0.0, 16.59, 5.506], [0.0, 5.53, 5.506], [0.0, 11.06, 5.506], [6.584, 12.817, 15.334], [5.685, 10.601, 15.266], [6.894, 16.477, 15.502], [5.202, 14.71, 15.366], [4.076, 12.336, 15.576], [8.057, 10.478, 15.38], [7.246, 21.11, 15.334], [5.78, 18.779, 15.376], [4.119, 16.836, 15.354], [8.389, 14.57, 15.371], [6.937, 24.772, 15.503], [5.443, 22.868, 15.379], [4.23, 20.637, 15.571], [8.152, 18.898, 15.268], [4.2, 25.131, 15.356], [8.632, 23.006, 15.359], [8.065, 12.021, 17.23], [6.804, 9.879, 17.243], [8.414, 16.129, 17.214], [6.828, 14.204, 17.204], [5.643, 12.004, 17.275], [4.204, 10.061, 17.17], [8.195, 20.299, 17.275], [7.024, 18.172, 17.243], [5.372, 16.193, 17.231], [4.137, 14.02, 17.279], [8.466, 24.49, 17.227], [7.015, 22.5, 17.202], [5.77, 20.318, 17.229], [4.107, 18.355, 17.17], [5.426, 24.423, 17.219], [4.158, 22.316, 17.28], [6.918, 12.702, 19.068], [5.536, 10.628, 19.068], [6.918, 16.849, 19.068], [5.536, 14.775, 19.068], [4.153, 12.702, 19.068], [8.301, 10.628, 19.068], [6.918, 20.997, 19.068], [5.536, 18.923, 19.068], [4.153, 16.849, 19.068], [8.301, 14.775, 19.068], [6.918, 25.144, 19.068], [5.536, 23.07, 19.068], [4.153, 20.997, 19.068], [8.301, 18.923, 19.068], [4.153, 25.144, 19.068], [8.301, 23.07, 19.068], [8.301, 12.702, 21.086], [6.918, 10.628, 21.086], [8.301, 16.849, 21.086], [6.918, 14.775, 21.086], [5.536, 12.702, 21.086], [4.153, 10.628, 21.086], [8.301, 20.997, 21.086], [6.918, 18.923, 21.086], [5.536, 16.849, 21.086], [4.153, 14.775, 21.086], [8.301, 25.144, 21.086], [6.918, 23.07, 21.086], [5.536, 20.997, 21.086], [4.153, 18.923, 21.086], [5.536, 25.144, 21.086], [4.153, 23.07, 21.086]]}, "structure_relaxed_by_DFT": {"cell_angstrom": [[5.53, 0.0, 0.0], [0.0, 16.59, 0.0], [0.0, 0.0, 26.586]], "elements": ["Mo", "Mo", "Mo", "Mo", "Mo", "Mo", "Mo", "Mo", "Mo", "Mo", "Mo", "Mo", "B", "B", "B", "B", "B", "B", "Mo", "Mo", "Mo", "Mo", "Mo", "Mo", "Mo", "Mo", "Mo", "Mo", "Mo", "Mo", "B", "B", "B", "B", "B", "B", "Mo", "Mo", "Mo", "Mo", "Mo", "Mo", "Mo", "Mo", "Mo", "Mo", "Mo", "Mo", "B", "B", "B", "B", "B", "B", "Mo", "Mo", "Mo", "Mo", "Mo", "Mo", "Mo", "Mo", "Mo", "Mo", "Mo", "Mo", "B", "B", "B", "B", "B", "B", "Fe", "Fe", "Fe", "Fe", "Fe", "Fe", "Fe", "Fe", "Fe", "Fe", "Fe", "Fe", "Fe", "Fe", "Fe", "Fe", "Fe", "Fe", "Fe", "Fe", "Fe", "Fe", "Fe", "Fe", "Fe", "Fe", "Fe", "Fe", "Fe", "Fe", "Fe", "Fe", "Fe", "Fe", "Fe", "Fe", "Fe", "Fe", "Fe", "Fe", "Fe", "Fe", "Fe", "Fe", "Fe", "Fe", "Fe", "Fe", "Fe", "Fe", "Fe", "Fe", "Fe", "Fe", "Fe", "Fe", "Fe", "Fe", "Fe", "Fe", "Fe", "Fe", "Fe", "Fe"], "positions_angstrom": [[3.775, 15.631, 13.262], [3.609, 4.607, 13.302], [3.76, 10.063, 13.283], [1.004, 14.811, 13.283], [0.847, 3.682, 13.304], [0.994, 9.245, 13.268], [1.92, 11.978, 13.305], [1.773, 0.951, 13.268], [1.762, 6.516, 13.283], [4.685, 12.904, 13.302], [4.535, 1.769, 13.283], [4.518, 7.337, 13.261], [2.814, 13.803, 12.127], [2.718, 2.78, 12.144], [2.759, 8.294, 12.059], [5.536, -0.001, 12.064], [5.481, 5.507, 12.132], [5.577, 11.076, 12.149], [0.969, 12.889, 10.929], [0.917, 1.843, 10.908], [0.915, 7.346, 10.913], [3.739, 11.987, 10.929], [3.686, 0.946, 10.913], [3.676, 6.45, 10.906], [4.62, 14.746, 10.906], [4.558, 3.693, 10.929], [4.61, 9.243, 10.913], [1.848, 15.642, 10.912], [1.795, 4.594, 10.929], [1.847, 10.14, 10.908], [2.78, 13.816, 9.764], [2.752, 2.77, 9.749], [2.763, 8.296, 9.788], [0.002, 0.001, 9.782], [-0.014, 5.521, 9.758], [0.013, 11.065, 9.743], [3.703, 15.653, 8.545], [3.703, 4.593, 8.545], [3.703, 10.123, 8.545], [0.938, 14.763, 8.545], [0.938, 3.702, 8.545], [0.938, 9.233, 8.545], [1.828, 11.998, 8.545], [1.828, 0.938, 8.545], [1.828, 6.468, 8.545], [4.593, 12.888, 8.545], [4.593, 1.828, 8.545], [4.593, 7.358, 8.545], [0.0, 16.59, 7.391], [0.0, 5.53, 7.391], [0.0, 11.06, 7.391], [2.765, 13.825, 7.383], [2.765, 2.765, 7.383], [2.765, 8.295, 7.383], [0.929, 12.898, 6.202], [0.929, 1.838, 6.202], [0.929, 7.368, 6.202], [3.692, 11.989, 6.202], [3.692, 0.929, 6.202], [3.692, 6.459, 6.202], [4.601, 14.752, 6.202], [4.601, 3.692, 6.202], [4.601, 9.222, 6.202], [1.838, 15.661, 6.202], [1.838, 4.601, 6.202], [1.838, 10.131, 6.202], [2.765, 13.825, 5.5], [2.765, 2.765, 5.5], [2.765, 8.295, 5.5], [0.0, 16.59, 5.506], [0.0, 5.53, 5.506], [0.0, 11.06, 5.506], [6.682, 12.561, 15.529], [5.471, 10.47, 15.4], [6.93, 16.51, 15.484], [5.323, 14.569, 15.47], [3.92, 12.36, 15.534], [8.107, 10.342, 15.476], [7.146, 20.856, 15.529], [5.72, 18.637, 15.476], [4.094, 16.693, 15.479], [8.219, 14.448, 15.405], [6.898, 24.805, 15.484], [5.608, 22.744, 15.405], [4.377, 20.655, 15.534], [8.357, 18.765, 15.401], [4.204, 24.989, 15.479], [8.504, 22.864, 15.47], [8.211, 12.429, 17.548], [6.859, 10.361, 17.518], [8.291, 16.586, 17.541], [6.865, 14.514, 17.501], [5.454, 12.441, 17.55], [4.109, 10.363, 17.503], [8.373, 20.736, 17.55], [6.968, 18.656, 17.518], [5.521, 16.582, 17.526], [4.087, 14.509, 17.516], [8.307, 24.877, 17.526], [6.962, 22.809, 17.501], [5.617, 20.724, 17.548], [4.189, 18.658, 17.503], [5.536, 24.881, 17.541], [4.21, 22.804, 17.516], [6.914, 12.416, 19.564], [5.531, 10.342, 19.564], [6.914, 16.564, 19.564], [5.531, 14.49, 19.564], [4.149, 12.416, 19.564], [8.296, 10.342, 19.564], [6.914, 20.711, 19.564], [5.531, 18.637, 19.564], [4.149, 16.564, 19.564], [8.296, 14.49, 19.564], [6.914, 24.859, 19.564], [5.531, 22.785, 19.564], [4.149, 20.711, 19.564], [8.296, 18.637, 19.564], [4.149, 24.859, 19.564], [8.296, 22.785, 19.564], [8.296, 12.416, 21.582], [6.914, 10.342, 21.582], [8.296, 16.563, 21.582], [6.914, 14.49, 21.582], [5.531, 12.416, 21.582], [4.149, 10.342, 21.582], [8.296, 20.711, 21.582], [6.914, 18.637, 21.582], [5.531, 16.563, 21.582], [4.149, 14.49, 21.582], [8.296, 24.859, 21.582], [6.914, 22.785, 21.582], [5.531, 20.711, 21.582], [4.149, 18.637, 21.582], [5.531, 24.859, 21.582], [4.149, 22.785, 21.582]]}, "run_times": ["search of a film's placings with PET-MAD (136 atoms): 136 s on 16 vCPUs (AMD EPYC).", "r²SCAN+rVV10 relaxation of a slab (136 atoms): 1,618 s on 60 vCPUs (AMD EPYC).", "r²SCAN+rVV10 relaxation of a slab, 5 runs (64 to 72 atoms): 110 to 1,624 s each on 16 vCPUs (AMD EPYC, Intel Xeon)."]}